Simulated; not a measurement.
{"formula": "NbO2", "space_group": "I4_1/a", "property": "the electronic and static permittivities, Born charges and optical vibrations at Γ", "method": {"name": "the dielectric response, starting from the crystal as relaxed in PBE0", "program": "our DFT code", "run_in": "PBE0", "as_run": ["Our DFT code calculated the response to a field and the vibrations at Γ by perturbation theory in PBE0, for the relaxed crystal. The force constants come from a coarser k-mesh than usual, and are corrected by the change that r²SCAN shows between the two."], "by_quantity": ["birefringence: PBE0, of the electrons alone, at long wavelengths; in size", "refractive index: PBE0, of the electrons alone, at long wavelengths"], "in_general": "Perturbation theory gives the electronic permittivity and, except in most magnets, the Born charges. Where it can't take the ground state's functional, another stands in. Harmonic vibrations give the ions' part. Against measurements, r²SCAN's electronic permittivity was typically 5% off (HSE06's 2%), at worst 31% high or 66% low, and the top frequency 3%. Across 120 crystals, r²SCAN's static permittivity was typically 4% off below 20, and 21% above. Our DFT code gives the electrons' response and force constants. A repeat uses VASP. Our own scripts take slopes where runs give only forces or Berry phases, impose symmetry and sum rules, find the modes, and apply Gonze and Lee's formulas."}, "notes": ["Our DFT code calculated the response to a field and the vibrations at Γ by perturbation theory in PBE0, for the relaxed crystal. The force constants come from a coarser k-mesh than usual, and are corrected by the change that r²SCAN shows between the two."], "values": {"electronic_permittivity": 6.68, "static_permittivity": 23.6, "refractive_index": 2.584, "birefringence": 0.298, "lowest_optical_vibration_at_Γ_in_cm⁻¹": 76, "highest_vibration_at_Γ_without_the_longitudinal_shift_in_cm⁻¹": 841, "highest_vibration_at_Γ_with_the_longitudinal_shift_in_cm⁻¹": 841}, "structure": {"origin_choice": 2, "cell": {"a": 13.716, "c": 5.938}, "sites": [["Nb", "16f", 0.1142, 0.1249, 0.4733], ["Nb", "16f", 0.1251, 0.3854, 0.22], ["O", "16f", 0.0131, 0.3744, -0.0059], ["O", "16f", 0.0252, 0.3754, 0.5008], ["O", "16f", 0.125, 0.0243, 0.7502], ["O", "16f", 0.1248, 0.0134, 0.2554]], "relaxed_in": "PBE0", "starting_structure": "a measured one from the Crystallography Open Database"}, "notes_on_the_results": {"notes": ["Electronic permittivity ε∞, with the ions held: 6.15 in the plane of a and b and 7.72 along c, with a mean of 6.68. Well below the gap and above the vibrations, the mean gives a refractive index of 2.584, and the birefringence is 0.298, with the higher index for a field along c.", "Born charges in e, as means over directions: Nb1 +5.60 (principal values +4.44, +4.95 and +7.39), Nb2 +4.78 (principal values +3.08, +3.93 and +7.32), O1 −2.12 (principal values −4.50, −1.26 and −0.60), O2 −3.07 (principal values −4.78, −3.23 and −1.19), O3 −3.03 (principal values −4.86, −3.03 and −1.20), O4 −2.16 (principal values −4.48, −1.27 and −0.72).", "Static permittivity, with the ions free and the cell held: 25.7 in the plane of a and b and 19.3 along c, with a mean of 23.6. Of the 16.9 that the ions add to the mean, 6.29 comes from the vibration at 230 cm⁻¹ (kinetic energy 80% O and 20% Nb), 3.05 from that at 313 cm⁻¹ (73% O and 27% Nb) and 3.03 from that at 573 cm⁻¹ (93% O). The lowest vibration that adds 0.1 or more is at 98 cm⁻¹ (87% Nb and 13% O), and adds 0.12. The polar vibrations' mean frequency, weighted by what each adds and taken over inverse squares, is 257 cm⁻¹.", "Optical vibrations at Γ, without the longitudinal shift, run from 76 to 841 cm⁻¹, and number 141. The lowest one's kinetic energy is 89% Nb and 11% O, and the highest one's 91% O. With the field that a long polar wave brings, the highest frequency in any direction is 841 cm⁻¹."]}, "run_times": {"this_calculation": ["Our DFT code, PBE0 DFPT Γ-point phonons with their ground state (48 atoms, 3×3×3 k-mesh): 2.2 h on 32 vCPUs (AMD EPYC).", "Our DFT code, r²SCAN DFPT Γ-point phonons with their ground state, 2 runs (48 atoms): 26 min (3×3×3 k-mesh) and 89 min (81 k-points) on 16 vCPUs (AMD EPYC).", "Our DFT code, PBE0 single point (48 atoms, 24 k-points): 4.6 min on 16 vCPUs (AMD EPYC).", "Our DFT code, PBE0 DFPT permittivity and Born charges with their ground state (48 atoms, 24 k-points): 5.7 h on 32 vCPUs (AMD EPYC).", "Together these used 286 vCPU-hours."]}}